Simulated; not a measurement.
{"formula": "Y2Pt3CuGa4", "space_group": "P-4m2", "property": "Bader charges", "method": {"name": "r²SCAN, with Bader's analysis of the density", "program": "our DFT code", "known_error": "In our tests on over 100 crystals, our DFT code's and VASP's mean charges of an element differed by 0.01 e in the median, and by about 0.3 e at most, in perchlorates, where our DFT code's match a calculation with all the electrons."}, "notes": ["Sites are numbered by element in the order of the structure's list, and are given only where an element's atoms differ by 0.05 e or more.", "A Bader charge is not an oxidation state: in a salt it's usually smaller, and in an alloy it also counts how the atoms share the space.", "Our own script averages the atoms' charges, and gives any maximum of the density on a bond between two like atoms of a non-metal or metalloid to those atoms.", "Electrons between the atoms, as in an electride, count as an atom's unless the density has a maximum there.", "The values leave out spin–orbit coupling."], "values": {"mean_charges_e": {"Y": 1.84, "Pt": -1.59, "Cu": -0.18, "Ga": 0.32}, "charges_of_unlike_sites_e": {"Pt1": -1.32, "Pt2": -1.72, "Ga1": 0.47, "Ga2": 0.46, "Ga3": 0.17}, "mean_basin_volumes_Å3": {"Y": 15.6, "Pt": 25.4, "Cu": 15.1, "Ga": 14.6}}, "structure": {"cell": {"a": 4.13, "c": 10.608}, "sites": [["Y", "2g", 0, 0.5, 0.2511], ["Pt", "1a", 0, 0, 0], ["Pt", "2g", 0, 0.5, 0.6392], ["Cu", "1b", 0.5, 0.5, 0], ["Ga", "1c", 0.5, 0.5, 0.5], ["Ga", "1d", 0, 0, 0.5], ["Ga", "2g", 0, 0.5, 0.8706]], "relaxed_in": "r²SCAN", "starting_structure": "a calculated one from the Alexandria database"}, "ground_state": {"method": "r²SCAN", "program": "our DFT code", "energy_above_hull_meV_per_atom": 24, "magnetic_order": "none"}, "run_times": {"this_property": ["Our DFT code, r²SCAN single point with Bader charges (10 atoms, 486 k-points): 45 s on 4 vCPUs (AMD EPYC)."]}}